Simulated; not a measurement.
{"formula": "Mn3(P2O7)2", "space_group": "P-1", "property": "relaxed structure and formation energy", "method": {"name": "r²SCAN+U (U = 1.7 eV on Mn)", "program": "dft", "known_error": "On oxides and halides with a U in our tests, it missed measured formation enthalpies by 0.03 eV per atom and volumes by 1% on average. Its competing phases and elements may have used any of our builds. Put on one zero, their energies agreed within 0.13 meV per atom in nine of ten, but about one magnetic run in fifty ended in another state."}, "notes": ["A learned potential took the relaxation's first steps, and DFT finished it. No distortion of lower symmetry was looked for, except any that an order of spins or orbitals brings, so the crystal may be unstable against one.", "The hull is built from a list of measured and predicted phases of these elements, in the same method. Most of those were relaxed by a learned potential and then loosely by DFT, which in a few left the potential's cell as it was.", "The energies of the metals with a U, and of O₂, F₂ and Cl₂, each have a shift that is fitted to measured formation enthalpies.", "A label such as Mn1 counts that element's sites, in the structure's order.", "The formation energy is relative to Mn's fitted energy, black P (measured enthalpies usually start from red P or else from white P, which lies higher) and O₂'s fitted energy.", "In our tests on oxides, the gap in r²SCAN with a U missed measured ones by 0.5 eV on average, and was about as often too wide as too narrow.", "r²SCAN+U can choose the wrong magnetic order, or give one to a crystal that really has none."], "caution": "Some of these results are doubtful; see the notes after them.", "structure": {"cell": {"a": 5.995, "b": 6.58, "c": 7.564, "alpha": 79.73, "beta": 73.62, "gamma": 74.79}, "sites": [["Mn", "1a", 0, 0, 0], ["Mn", "2i", 0.2467, 0.4675, 0.3378], ["P", "2i", 0.212, 0.6982, 0.6875], ["P", "2i", 0.3661, 0.3031, 0.9309], ["O", "2i", 0.061, 0.9019, 0.7644], ["O", "2i", 0.0811, 0.6141, 0.5734], ["O", "2i", 0.2161, 0.5353, 0.8713], ["O", "2i", 0.2458, 0.1468, 0.8872], ["O", "2i", 0.3367, 0.2964, 0.1358], ["O", "2i", 0.3771, 0.7165, 0.18], ["O", "2i", 0.46, 0.7008, 0.5747]], "relaxed_in": "r²SCAN+U (U = 1.7 eV on Mn)", "before_relaxation": {"source": "a calculated one from the Materials Project", "space_group": "P-1", "cell": {"a": 6.129, "b": 6.721, "c": 7.74, "alpha": 81.44, "beta": 73.07, "gamma": 76.52}, "sites": [["Mn", "1a", 0, 0, 0], ["Mn", "2i", 0.2484, 0.4659, 0.3373], ["P", "2i", 0.2158, 0.6895, 0.6924], ["P", "2i", 0.3619, 0.3072, 0.9261], ["O", "2i", 0.0658, 0.8887, 0.7701], ["O", "2i", 0.0865, 0.6061, 0.5775], ["O", "2i", 0.2141, 0.5309, 0.8708], ["O", "2i", 0.2436, 0.148, 0.8841], ["O", "2i", 0.3336, 0.3044, 0.1277], ["O", "2i", 0.3861, 0.7106, 0.188], ["O", "2i", 0.4615, 0.6963, 0.5828]]}}, "values": {"formation_energy_eV_per_atom": -2.317, "energy_above_hull_meV_per_atom": 60, "band_gap_eV": 0.08, "gap_is_direct": false, "least_direct_gap_eV": 0.28, "density_g_per_cm3": 3.1, "volume_Å3_per_atom": 13.07, "magnetic_order": "ferromagnetic", "kind_of_order_is_decided_in_this_method": false, "net_moment_μB_per_formula_unit": 13.0, "dimensions_of_bonding": 3, "is_polar": false, "nearest_neighbours_Å": {"P–O": 1.49, "Mn–O": 1.89}, "neighbours": {"Mn1": "4 O (2 at 1.89 and 2 at 1.91 Å) [MnO₄ square, angles 86 to 94°]", "Mn2": "5 O at 1.93 to 2.07 Å", "P1 and P2": "4 O at 1.49 to 1.61 Å", "O1, O4, O5, O6 and O7": "1 P at 1.49 to 1.53 Å and 1 Mn at 1.89 to 2.04 Å (P–O–Mn 122 to 144°)", "O2": "1 P at 1.56 Å and 2 Mn at 2.05 and 2.07 Å", "O3": "2 P at 1.60 and 1.61 Å (138° apart)"}, "shortest_distances_of_other_pairs_Å": {"Mn–Mn": 3.25}, "lowest_mixture_of_other_formulas": [{"formula": "MnPO4", "space_group": "P2_1/c", "share_of_atoms": 0.571, "formation_energy_eV_per_atom": -2.34, "structure_is_by_analogy": true}, {"formula": "MnP2O6", "space_group": "C2/c", "share_of_atoms": 0.429, "formation_energy_eV_per_atom": -2.427}], "energy_above_that_mixture_meV_per_atom": 60}, "notes_on_the_results": {"notes": ["Through its 4 O, Mn1 shares corners with 4 P. Through its 5 O, Mn2 shares an edge with 1 Mn, and corners with 5 P. Through its 4 O, P1 shares corners with 4 Mn and 1 P (P–O–P 138°). Through its 4 O, P2 shares corners with 3 Mn and 1 P (P–O–P 138°).", "Another structure of this formula, one from the Materials Project in space group P2_1/c, lies 36 meV per atom below the crystal. That structure has a formation energy of −2.353 eV per atom and 12.1 Å³ per atom, and is listed with 42 atoms in its primitive cell. On its own mesh of k-points, that structure's gap is 0.4 eV in r²SCAN+U (a full calculation may find another magnetic order, and a gap that differs by about 1 eV).", "The magnetic order is undecided, since the lowest states are too close to rank with confidence.", "The gap depends on the order: in r²SCAN+U and on the same k-points, another state, with opposed spins and no net moment, has a gap of 0.27 eV.", "Occupations of the d shells' natural orbitals, out of 1 for each spin, with U = 1.7 eV on Mn: Mn1, majority 1.00, 0.99 × 2, 0.97, 0.45 and minority 0.25, 0.10, 0.08, 0.07, 0.05; Mn2, majority 1.00 × 2, 0.99 × 2, 0.72 and minority 0.14, 0.08, 0.05 × 2, 0.04.", "The electrons with a U may settle in several states, and this is the lowest that a search found in this cell.", "The band gap is indirect, from the zone-boundary point k = (0.5, 0.5, 0) to the zone-boundary point k = (0, 0.5, 0.5). Both edges of the gap belong to the majority spin. The least direct gap within one spin lies at the zone-boundary point k = (0, 0, 0.5). Here k is in the reciprocal axes of the conventional cell."]}, "run_times": {"relaxation_and_ground_state": ["The learned potential PET-OMat, first guess at the structure, which DFT may not use (21 atoms): 10 s on 4 vCPUs (Intel Xeon).", "r²SCAN+U single point, 29 runs (spin-polarised): from 9 s (21 atoms, 36 k-points) to 92 s (42 atoms, 60 k-points, light settings) on 16 vCPUs, summing to 16 min.", "r²SCAN+U single point, 2 runs (21 atoms, 24 k-points, spin-polarised, light settings): 18 to 31 s each on 4 vCPUs (AMD EPYC).", "r²SCAN+U search for the lowest filling of the orbitals, 2 runs (21 atoms, 12 k-points, spin-polarised, light settings): 17 to 26 s each on 4 vCPUs (AMD EPYC).", "r²SCAN+U relaxation, 2 runs (spin-polarised, 9 steps): 40 s (21 atoms, 75 k-points) and 70 s (42 atoms, 45 k-points) on 16 vCPUs (AMD EPYC).", "r²SCAN+U single point with band energies, 2 runs (21 atoms, 384 k-points, spin-polarised): 59 s (bands at 97 k-points) and 1.7 min (bands at 437 k-points) on 16 vCPUs (AMD EPYC).", "Together these used 5.6 vCPU-hours."]}}